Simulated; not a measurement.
{"formula": "LiBH4", "space_group": "Pnma", "property": "relaxed structure and ground state", "method": {"name": "optB88-vdW", "program": "VASP 6.6.1", "in_general": "The crystal is relaxed with density functional theory in VASP, a plane-wave PAW code, using optB88-vdW, a nonlocal van der Waals functional, with spin. DFT starts from a learned potential's guess (PET-MAD or PET-OMat) where that lies near the starting structure, and from the starting structure too where the guess goes far. A few collinear magnetic orders are tried wherever a moment survives, and the relaxation keeps the starting symmetry unless such an order lowers it. All this is at 0 K, for perfectly ordered crystals, without zero-point energy, spin–orbit coupling or a Hubbard U. VASP gives the energies, forces and stresses, and our own optimiser moves the atoms and the cell, with the stress corrected for the finite cutoff."}, "values": {"volume_Å3_per_atom": 8.36, "density_g_per_cm3": 0.72, "formation_energy_eV_per_atom": -0.385, "band_gap_eV": 6.96, "least_direct_gap_eV": 6.98, "magnetic_order": "none"}, "structure": {"cell": {"a": 6.924, "b": 4.381, "c": 6.618}, "sites": [["Li", "4c", 0.1602, 0.25, 0.1126], ["B", "4c", 0.3015, 0.25, 0.4358], ["H", "4c", 0.3975, 0.25, 0.2797], ["H", "4c", 0.4087, 0.25, 0.5825], ["H", "8d", 0.197, 0.0256, 0.436]], "relaxed_in": "optB88-vdW", "starting_structure": "a calculated one from the Materials Project", "before_relaxation": {"space_group": "Pnma", "cell": {"a": 6.951, "b": 4.338, "c": 6.62}, "sites": [["Li", "4c", 0.1598, 0.25, 0.1091], ["B", "4c", 0.3035, 0.25, 0.4283], ["H", "4c", 0.3998, 0.25, 0.2741], ["H", "4c", 0.4082, 0.25, 0.5756], ["H", "8d", 0.199, 0.0253, 0.4274]]}}, "notes_on_the_results": {"notes": ["Relaxed LiBH₄: space group Pnma, 24 atoms in the primitive cell, 8.36 Å³ per atom, 0.72 g/cm³", "Neighbours: Li has 9 H at 1.95 to 2.37 Å. B has 4 H (3 at 1.22 and 1 at 1.23 Å). H1 has 1 B at 1.23 Å and 2 Li at 1.95 and 1.98 Å. H2 has 1 B at 1.22 Å and 3 Li (1 at 2.17 and 2 at 2.25 Å). H3 has 1 B at 1.22 Å and 2 Li at 1.95 and 2.37 Å. The shortest Li–B distance is 2.35 Å and Li–Li 3.46 Å.", "Formation energy: −0.385 eV per atom, from bcc Li (space group Im-3m), α-rhombohedral B (space group R-3m) and H₂ molecules.", "Magnetism: no moments survive from a start with parallel spins.", "Band gap (optB88-vdW): 6.96 eV, indirect, from Γ to a point near k = (0, 0, 0.17). At their nearest, the two edges' k-points lie 0.16 Å⁻¹ apart. The least direct gap is 6.98 eV, at a point near k = (0, 0, 0.08). Here k is in the reciprocal axes of the conventional cell."]}, "run_times": {"this_calculation": ["VASP, optB88-vdW single point, 2 runs (24 atoms): 22 s (24 k-points, spin-polarised, light settings) and 26 s (120 k-points) on 32 vCPUs (AMD EPYC).", "The learned potential PET-OMat, finite-difference Hessian to precondition DFT's relaxation (24 atoms): 9 s on 4 vCPUs (Intel Xeon).", "VASP, optB88-vdW relaxation (24 atoms, 24 k-points, 5 steps): 59 s on 32 vCPUs (AMD EPYC).", "VASP, optB88-vdW single point with band energies (24 atoms, 48 k-points, bands at 98 k-points): 50 s on 32 vCPUs (Intel Xeon).", "Together these used 84 vCPU-minutes."]}}